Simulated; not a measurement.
{"series": "AlN with 6 Li on cation sites and 6 X on cation sites, in a cell of 48 formula units, stress-free", "what_changes": "the element X", "about": "These values are gathered from the members' own records, and the series may have further members that aren't given here. A pair of members is compared in the methods that have both. The methods disagree on it if two put it in opposite orders, each by more than any stated margin, and it's otherwise too close to tell if one is within that margin. Signs are counted likewise. A percentage is null where the mean size is within the margin. Agreement between methods doesn't show that they're right.", "quantities": [{"quantity": "the rock salt phase's energy over the wurtzite phase's, in meV per formula unit", "methods_and_checks": ["DFT, from structures that the learned potential PET-MAD proposed. Each semilocal functional has its own relaxations, and any other method is a single point on those of r²SCAN+rVV10. Rock salt's cations are always quasi-random. The nearest checks against measurements follow, for r²SCAN+rVV10. The dopant's share past which rock salt is lower than wurtzite, against where it first appears in films: 33% off on 4 values (mark 25%). This missed our marks. It's 49% against 35 to 40% in AlScN, 37% against 58% in ZnMgO, and 19% against 30% in AlCrN."], "members": [{"member": "Ta", "r²SCAN+rVV10": 4.6, "r²SCAN": 46.3, "PBEsol": -62.3, "LDA": -81.6, "HSE06": 2.1}, {"member": "V", "note": "The wurtzite phase isn't kept in r²SCAN, PBEsol and LDA. Its own record lists a doubt. The search for electronic states lowered the wurtzite phase by 0.64 eV a cell in r²SCAN+rVV10 and 1.23 eV a cell in HSE06. The lower energy is used, but the atoms weren't relaxed again in that state. In r²SCAN+rVV10 the wurtzite phase has almost no gap, for which the run's four k-points are few. In the r²SCAN+rVV10 relaxation's own k-point and electronic state, the rock salt phase lies at 27.9 meV per formula unit, and not 41.2.", "r²SCAN+rVV10": 41.2, "HSE06": 70.8}, {"member": "P", "r²SCAN+rVV10": 206.4, "r²SCAN": 245.2, "PBEsol": 112.5, "LDA": 91.9, "HSE06": 203.6}], "agreement": {"margin": 2.0, "all methods": {"on_each_member's_sign": {"agree": 2, "disagree": 1}, "on_each_pair's_order": {"agree": 3, "disagree": 0}}, "HSE06 against r²SCAN+rVV10": {"on_each_member's_sign": {"agree": 3, "disagree": 0}, "on_each_pair's_order": {"agree": 3, "disagree": 0}, "mean_difference": 8.1, "mean_absolute_difference_as_percent_of_the_mean_size": 13.8, "mean_absolute_difference_in_changes_between_members_as_percent_of_their_mean_size": 16.1}, "r²SCAN against r²SCAN+rVV10": {"on_each_member's_sign": {"agree": 2, "disagree": 0}, "on_each_pair's_order": {"agree": 1, "disagree": 0}, "mean_difference": 40.2, "mean_absolute_difference_as_percent_of_the_mean_size": 38.2, "mean_absolute_difference_in_changes_between_members_as_percent_of_their_mean_size": 1.4}, "PBEsol against r²SCAN+rVV10": {"on_each_member's_sign": {"agree": 1, "disagree": 1}, "on_each_pair's_order": {"agree": 1, "disagree": 0}, "mean_difference": -80.4, "mean_absolute_difference_as_percent_of_the_mean_size": 76.2, "mean_absolute_difference_in_changes_between_members_as_percent_of_their_mean_size": 13.4}, "LDA against r²SCAN+rVV10": {"on_each_member's_sign": {"agree": 1, "disagree": 1}, "on_each_pair's_order": {"agree": 1, "disagree": 0}, "mean_difference": -100.0, "mean_absolute_difference_as_percent_of_the_mean_size": 95.1, "mean_absolute_difference_in_changes_between_members_as_percent_of_their_mean_size": 14.0}}}, {"quantity": "the wurtzite phase's gap, in eV", "methods_and_checks": ["DFT, from structures that the learned potential PET-MAD proposed. Each semilocal functional has its own relaxations, and any other method is a single point on those of r²SCAN+rVV10. The gap counts a defect's level. The nearest checks against measurements follow. The HSE06 gap, against AlScN, AlBN, AlYN and ZnMgO films: 12% off on 13 values (mark 10%); the changes are 39% off; 7 of 8 go the right way. This missed our marks."], "members": [{"member": "Ta", "r²SCAN+rVV10": 0.31, "r²SCAN": 0.33, "PBEsol": 0.22, "LDA": 0.2, "HSE06": 0.94}, {"member": "V", "note": "The wurtzite phase isn't kept in r²SCAN, PBEsol and LDA. Its own record lists a doubt. The search for electronic states lowered the wurtzite phase by 0.64 eV a cell in r²SCAN+rVV10 and 1.23 eV a cell in HSE06. The lower energy is used, but the atoms weren't relaxed again in that state. In r²SCAN+rVV10 the wurtzite phase has almost no gap, for which the run's four k-points are few.", "r²SCAN+rVV10": 0.03, "HSE06": 0.75}, {"member": "P", "r²SCAN+rVV10": 1.02, "r²SCAN": 1.01, "PBEsol": 0.63, "LDA": 0.72, "HSE06": 1.83}], "agreement": {"margin": 0.03, "all methods": {"on_each_member's_sign": {"agree": 2, "disagree": 0, "too_close_to_tell": 1}, "on_each_pair's_order": {"agree": 3, "disagree": 0}}, "HSE06 against r²SCAN+rVV10": {"on_each_member's_sign": {"agree": 2, "disagree": 0, "too_close_to_tell": 1}, "on_each_pair's_order": {"agree": 3, "disagree": 0}, "mean_difference": 0.72, "mean_absolute_difference_as_percent_of_the_mean_size": 158.8, "mean_absolute_difference_in_changes_between_members_as_percent_of_their_mean_size": 18.2}, "r²SCAN against r²SCAN+rVV10": {"on_each_member's_sign": {"agree": 2, "disagree": 0}, "on_each_pair's_order": {"agree": 1, "disagree": 0}, "mean_difference": 0.005, "mean_absolute_difference_as_percent_of_the_mean_size": 2.3, "mean_absolute_difference_in_changes_between_members_as_percent_of_their_mean_size": 4.2}, "PBEsol against r²SCAN+rVV10": {"on_each_member's_sign": {"agree": 2, "disagree": 0}, "on_each_pair's_order": {"agree": 1, "disagree": 0}, "mean_difference": -0.24, "mean_absolute_difference_as_percent_of_the_mean_size": 36.1, "mean_absolute_difference_in_changes_between_members_as_percent_of_their_mean_size": 42.3}, "LDA against r²SCAN+rVV10": {"on_each_member's_sign": {"agree": 2, "disagree": 0}, "on_each_pair's_order": {"agree": 1, "disagree": 0}, "mean_difference": -0.205, "mean_absolute_difference_as_percent_of_the_mean_size": 30.8, "mean_absolute_difference_in_changes_between_members_as_percent_of_their_mean_size": 26.8}}}, {"quantity": "the barrier to uniform reversal by the layered hexagonal structure, in meV per formula unit", "methods_and_checks": ["DFT, from structures that the learned potential PET-MAD proposed. Each semilocal functional has its own relaxations, and any other method is a single point on those of r²SCAN+rVV10. A barrier is its top over the starting state, so it leaves out the larger climb from any lower structure on the way. Barriers have no measured values. The nearest checks against measurements follow, for r²SCAN+rVV10. The steepest slope of a uniform reversal's energy against its polarisation, in stress-free cells, against alloy films' coercive fields: 4.0 times as large on 9 values (mark 50%). This missed our marks. In clamped AlScN it's 6 times. Films switch by nuclei and moving walls. That slope's relative changes, against those of coercive fields: the changes are 39% off; 12 of 14 go the right way. This met our marks."], "members": [{"member": "Ta", "r²SCAN+rVV10": 75.0, "r²SCAN": 84.8, "PBEsol": 48.3, "LDA": 42.5, "HSE06": 74.0}, {"member": "V", "note": "The wurtzite phase isn't kept in r²SCAN, PBEsol and LDA. Its own record lists a doubt. The search for electronic states lowered the wurtzite phase by 0.64 eV a cell in r²SCAN+rVV10 and 1.23 eV a cell in HSE06. The lower energy is used, but the atoms weren't relaxed again in that state. In r²SCAN+rVV10 the wurtzite phase has almost no gap, for which the run's four k-points are few. In images of the route by the layered hexagonal structure, the DFT code warned of changed_order. The search for electronic states lowered the top of the route by the layered hexagonal structure by 0.64 eV a cell in r²SCAN+rVV10 and 1.27 eV a cell in HSE06. The lower energy is used, but the atoms weren't relaxed again in that state.", "r²SCAN+rVV10": 57.2, "HSE06": 64.4}, {"member": "P", "r²SCAN+rVV10": 150.1, "r²SCAN": 159.2, "PBEsol": 118.0, "LDA": 112.5, "HSE06": 147.8}], "agreement": {"margin": 2.0, "all methods": {"on_each_member's_sign": {"agree": 3, "disagree": 0}, "on_each_pair's_order": {"agree": 3, "disagree": 0}}, "HSE06 against r²SCAN+rVV10": {"on_each_member's_sign": {"agree": 3, "disagree": 0}, "on_each_pair's_order": {"agree": 3, "disagree": 0}, "mean_difference": 1.3, "mean_absolute_difference_as_percent_of_the_mean_size": 3.7, "mean_absolute_difference_in_changes_between_members_as_percent_of_their_mean_size": 10.2}, "r²SCAN against r²SCAN+rVV10": {"on_each_member's_sign": {"agree": 2, "disagree": 0}, "on_each_pair's_order": {"agree": 1, "disagree": 0}, "mean_difference": 9.45, "mean_absolute_difference_as_percent_of_the_mean_size": 8.4, "mean_absolute_difference_in_changes_between_members_as_percent_of_their_mean_size": 0.9}, "PBEsol against r²SCAN+rVV10": {"on_each_member's_sign": {"agree": 2, "disagree": 0}, "on_each_pair's_order": {"agree": 1, "disagree": 0}, "mean_difference": -29.4, "mean_absolute_difference_as_percent_of_the_mean_size": 26.1, "mean_absolute_difference_in_changes_between_members_as_percent_of_their_mean_size": 7.2}, "LDA against r²SCAN+rVV10": {"on_each_member's_sign": {"agree": 2, "disagree": 0}, "on_each_pair's_order": {"agree": 1, "disagree": 0}, "mean_difference": -35.0, "mean_absolute_difference_as_percent_of_the_mean_size": 31.1, "mean_absolute_difference_in_changes_between_members_as_percent_of_their_mean_size": 6.8}}}, {"quantity": "the barrier on the lowest free path found, in meV per formula unit", "methods_and_checks": ["DFT, from structures that the learned potential PET-MAD proposed. Each semilocal functional has its own relaxations, and any other method is a single point on those of r²SCAN+rVV10. A barrier is its top over the starting state, so it leaves out the larger climb from any lower structure on the way. On a free path the rows of atoms needn't reverse in step, so its barrier depends on the cell's size. The main method is r²SCAN+rVV10. The other methods have only the saddle that is highest in the main one. Barriers have no measured values. The nearest checks against measurements follow, for r²SCAN+rVV10. The steepest slope of a uniform reversal's energy against its polarisation, in stress-free cells, against alloy films' coercive fields: 4.0 times as large on 9 values (mark 50%). This missed our marks. In clamped AlScN it's 6 times. Films switch by nuclei and moving walls. That slope's relative changes, against those of coercive fields: the changes are 39% off; 12 of 14 go the right way. This met our marks."], "members": [{"member": "Ta", "r²SCAN+rVV10": 12.0, "r²SCAN": 12.1, "PBEsol": 11.5, "LDA": 10.5, "HSE06": 11.2}, {"member": "V", "note": "The wurtzite phase isn't kept in r²SCAN, PBEsol and LDA. Its own record lists a doubt. The search for electronic states lowered the wurtzite phase by 0.64 eV a cell in r²SCAN+rVV10 and 1.23 eV a cell in HSE06. The lower energy is used, but the atoms weren't relaxed again in that state. In r²SCAN+rVV10 the wurtzite phase has almost no gap, for which the run's four k-points are few. The search for electronic states lowered the free path's top by 0.49 eV a cell in r²SCAN+rVV10 and 1.08 eV a cell in HSE06. The lower energy is used, but the atoms weren't relaxed again in that state. In the r²SCAN+rVV10 relaxation's own k-point and electronic state, the free path's top lies at 46.1 meV per formula unit, and not 49.5.", "r²SCAN+rVV10": 49.5, "HSE06": 58.9}, {"member": "P", "r²SCAN+rVV10": 45.7, "r²SCAN": 42.7, "PBEsol": 45.7, "LDA": 47.9, "HSE06": 43.1}], "agreement": {"margin": 2.0, "all methods": {"on_each_member's_sign": {"agree": 3, "disagree": 0}, "on_each_pair's_order": {"agree": 3, "disagree": 0}}, "HSE06 against r²SCAN+rVV10": {"on_each_member's_sign": {"agree": 3, "disagree": 0}, "on_each_pair's_order": {"agree": 3, "disagree": 0}, "mean_difference": 2.0, "mean_absolute_difference_as_percent_of_the_mean_size": 11.9, "mean_absolute_difference_in_changes_between_members_as_percent_of_their_mean_size": 32.0}, "r²SCAN against r²SCAN+rVV10": {"on_each_member's_sign": {"agree": 2, "disagree": 0}, "on_each_pair's_order": {"agree": 1, "disagree": 0}, "mean_difference": -1.45, "mean_absolute_difference_as_percent_of_the_mean_size": 5.4, "mean_absolute_difference_in_changes_between_members_as_percent_of_their_mean_size": 9.2}, "PBEsol against r²SCAN+rVV10": {"on_each_member's_sign": {"agree": 2, "disagree": 0}, "on_each_pair's_order": {"agree": 1, "disagree": 0}, "mean_difference": -0.25, "mean_absolute_difference_as_percent_of_the_mean_size": 0.9, "mean_absolute_difference_in_changes_between_members_as_percent_of_their_mean_size": 1.5}, "LDA against r²SCAN+rVV10": {"on_each_member's_sign": {"agree": 2, "disagree": 0}, "on_each_pair's_order": {"agree": 1, "disagree": 0}, "mean_difference": 0.35, "mean_absolute_difference_as_percent_of_the_mean_size": 6.4, "mean_absolute_difference_in_changes_between_members_as_percent_of_their_mean_size": 11.0}}}, {"quantity": "the polarisation that reverses by the layered hexagonal structure, in μC/cm²", "methods_and_checks": ["DFT, from structures that the learned potential PET-MAD proposed. Each semilocal functional has its own relaxations, and any other method is a single point on those of r²SCAN+rVV10. The nearest checks against measurements follow, for r²SCAN+rVV10. The polarisation, against the remanent one of AlScN, AlBN, AlYN, AlGdN, GaScN and ZnMgO films: 7% off on 15 values (mark 10%); the changes are 37% off; 6 of 6 go the right way. This met our marks."], "members": [{"member": "Ta", "r²SCAN+rVV10": 110.3, "r²SCAN": 110.6, "PBEsol": 107.8, "LDA": 108.7}, {"member": "V", "note": "No value, for a reason that its own record gives."}, {"member": "P", "r²SCAN+rVV10": 130.8, "r²SCAN": 130.6, "PBEsol": 129.6, "LDA": 131.6}], "agreement": {"margin": 0.3, "all methods": {"on_each_member's_sign": {"agree": 2, "disagree": 0}, "on_each_pair's_order": {"agree": 1, "disagree": 0}}, "r²SCAN against r²SCAN+rVV10": {"on_each_member's_sign": {"agree": 2, "disagree": 0}, "on_each_pair's_order": {"agree": 1, "disagree": 0}, "mean_difference": 0.05, "mean_absolute_difference_as_percent_of_the_mean_size": 0.2, "mean_absolute_difference_in_changes_between_members_as_percent_of_their_mean_size": 2.4}, "PBEsol against r²SCAN+rVV10": {"on_each_member's_sign": {"agree": 2, "disagree": 0}, "on_each_pair's_order": {"agree": 1, "disagree": 0}, "mean_difference": -1.85, "mean_absolute_difference_as_percent_of_the_mean_size": 1.5, "mean_absolute_difference_in_changes_between_members_as_percent_of_their_mean_size": 6.3}, "LDA against r²SCAN+rVV10": {"on_each_member's_sign": {"agree": 2, "disagree": 0}, "on_each_pair's_order": {"agree": 1, "disagree": 0}, "mean_difference": -0.4, "mean_absolute_difference_as_percent_of_the_mean_size": 1.0, "mean_absolute_difference_in_changes_between_members_as_percent_of_their_mean_size": 11.7}}}]}